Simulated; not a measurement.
{"material": "amorphous SiO₂/largely crystalline HfO₂ with an oxide layer of 50% Li and 50% Ti", "family": "dipole layers between amorphous silica and largely crystalline hafnia", "design": {"dopant": "Li", "codopant": "Ti", "share": 50}, "added_cations_1e14_per_cm2": {"Li": 3.63, "Ti": 3.63}, "method": "Learned potentials made this structure. NEP89 quenched the two films, and PET-MAD relaxed them, and then, with every mass set to 25 u, melted the middle of the stack at 5000 K, held it at 3200 K for 4.5 ps, cooled it to 1400 K in 9 ps and then to 100 K, and relaxed it. r²SCAN at 500 eV (PAW, Γ point, dipole correction) then relaxed it for up to 12 steps, towards 0.12 eV/Å. Atoms tagged 0 stayed where the potentials put them, and those tagged 2 moved as one body. The undoped stacks' and crystalline oxides' values were calculated beforehand in the DFT code, with the same PAW files. A threshold shift is the vacuum step of a blank, which is the same stack with a layer of HfO₂, less this stack's.", "check_against_measurements": "This method missed its check: for six elements, differences between mean shifts were 0.32 V off, where 0.25 was allowed and predicting no change gives 0.44. That supports a large change's direction, and not its size. The other quantities are unchecked. No measured shift was compared for Li. Measured with Ti alone, in other stacks: about +0.25 V for 1 nm of its oxide (Maeng et al., Applied Physics Letters 96, 082905, 2010).", "limits": "There is no silicon channel, gate metal or fixed charge, and the layer was put at the interface by hand. The potentials have no explicit long-range electrostatics. PET-MAD's energies favour large dipoles more than r²SCAN's do, so it probably exaggerates differences between layers. The slab's free faces can set its gap. The melt's height is fixed by an assumed volume for each oxide, which the added thickness mostly repeats.", "note": "This is one small glass. Its step scatters from glass to glass by 0.6 to 1.2 V, depending on the layer, so only the mean of many is a prediction. A state's shares are as the DFT code divides it among the atoms, and another division would give other shares.", "zero_of_the_shifts": "The blank only adds HfO₂ to HfO₂, which should shift nothing, yet its vacuum step lies 0.26 ± 0.05 V from that of the stack with no layer, for an unknown cause. So the zero of these shifts is unsure by about that much, and those from the blank were mostly more negative than the measured ones.", "threshold_shift_of_all_cells_V": {"mean": -0.652, "standard_error": 0.075, "cells": 128, "mean_from_the_stack_with_no_layer": -0.387}, "r2SCAN": {"vacuum_step_hafnia_less_silica_eV": -0.16, "slab_gap_eV": 3.129, "highest_filled_state_shares": {"Si": 0.0, "O": 0.94, "Hf": 0.04, "Li": 0.01, "Ti": 0.01}, "lowest_empty_state_shares": {"Si": 0.01, "O": 0.2, "Hf": 0.03, "Li": 0.0, "Ti": 0.76}, "threshold_shift_V": -1.862, "largest_force_left_eV_per_angstrom": 0.118, "dopants": {"Li": {"effective_coordination_number": 2.86, "oxygen_bond_angstrom": 1.97, "share_of_its_oxygens_on_Si": 0.5, "share_of_its_oxygens_on_Hf": 0.8}, "Ti": {"effective_coordination_number": 4.19, "oxygen_bond_angstrom": 1.858, "share_of_its_oxygens_on_Si": 0.47, "share_of_its_oxygens_on_Hf": 0.59}}, "Si_O_Si_bridges": 41, "oxygens_on_one_Si": 14, "O_O_bonds": 0}, "structure_from_the_learned_potentials": {"cell_angstrom": [10.5, 10.5, 28.0], "elements": "Si O Si O Si O Si Si O O O Si O Si O O O Si O O O O Si O Si O O O O Si O O O O O O Si Si Si Si Si O O O O O Si O O O O O O O O O Si O O O Si Si O O O Si O Si O O Si Si O O Hf Hf O O Hf O Hf O O O O Hf Hf O Hf O Hf O O Hf O O O O O Hf O Hf O O O O Hf O O O O Hf O O Hf O O Hf Hf O O Hf O Hf Hf O Hf O O O Hf O O O Hf O O O O O O Hf Hf O O Li Ti O O O Li O O O Ti Ti Li O Ti Li O O", "tags": "010100001111110111111101100110010010111010000111100000100001010011010010121221122121122112221112211121211111221211112211122212121221221222121222111111111111111111", "positions_angstrom": [[3.743, 9.258, 7.164], [4.151, 2.987, 12.988], [0.996, 9.025, 6.322], [5.921, 2.426, 10.674], [5.669, 6.847, 7.33], [3.729, 0.395, 7.377], [1.188, 6.043, 6.003], [9.689, 3.949, 5.771], [8.599, 8.383, 11.332], [1.824, 7.886, 13.02], [9.784, 4.032, 12.062], [8.694, 1.34, 9.216], [1.224, 7.898, 10.267], [10.239, 3.328, 10.688], [6.398, 7.084, 8.755], [8.149, 6.689, 13.449], [8.423, 3.994, 14.539], [9.109, 3.198, 13.277], [0.397, 4.482, 9.721], [8.609, 0.258, 10.399], [6.146, 9.237, 14.824], [0.734, 2.08, 10.965], [3.985, 4.706, 6.124], [8.121, 10.082, 13.154], [1.154, 0.607, 11.536], [5.349, 4.508, 5.198], [6.988, 3.467, 7.032], [8.943, 2.787, 9.898], [1.868, 0.854, 12.999], [10.188, 5.199, 8.437], [9.614, 4.097, 7.399], [10.446, 10.149, 12.056], [8.946, 6.193, 8.722], [3.477, 3.138, 6.363], [2.464, 5.967, 11.284], [4.702, 2.614, 8.444], [3.926, 2.921, 14.651], [8.751, 6.904, 11.947], [5.37, 3.542, 9.626], [4.295, 1.884, 7.06], [6.837, 0.0, 14.076], [2.595, 9.152, 6.015], [4.532, 5.652, 7.375], [8.241, 4.316, 5.066], [0.747, 9.041, 7.933], [4.23, 4.417, 10.365], [1.358, 7.077, 11.685], [7.764, 6.051, 10.977], [10.332, 6.564, 11.968], [8.18, 1.117, 6.028], [0.695, 7.567, 5.656], [9.844, 1.242, 8.037], [0.072, 10.287, 5.834], [0.232, 5.026, 5.185], [1.861, 10.362, 10.24], [2.716, 5.594, 5.599], [6.854, 4.629, 5.881], [5.634, 1.477, 6.248], [7.288, 1.22, 8.439], [2.625, 5.459, 13.744], [9.772, 1.103, 6.386], [8.873, 9.902, 11.747], [5.046, 8.304, 6.827], [3.22, 8.6, 8.557], [6.612, 4.557, 9.254], [7.425, 5.96, 9.408], [6.85, 6.189, 6.39], [1.756, 9.018, 9.256], [0.929, 5.877, 7.614], [10.278, 2.436, 5.588], [1.243, 1.672, 14.342], [7.044, 1.832, 6.942], [7.052, 0.791, 17.992], [3.044, 3.033, 20.921], [5.385, 1.384, 17.161], [1.796, 6.525, 22.508], [5.899, 4.779, 22.931], [0.763, 5.485, 15.612], [3.299, 9.965, 18.796], [0.649, 4.776, 22.934], [1.796, 3.027, 22.507], [4.369, 1.274, 19.195], [8.294, 3.026, 20.922], [6.617, 3.222, 16.723], [3.477, 7.832, 15.191], [9.707, 8.275, 21.403], [7.046, 3.028, 22.508], [4.192, 6.599, 17.279], [2.916, 2.876, 18.867], [0.651, 8.276, 22.928], [4.458, 8.279, 21.403], [5.573, 10.029, 21.118], [3.785, 4.805, 19.173], [5.221, 4.854, 17.084], [1.207, 3.305, 17.988], [0.651, 1.278, 22.93], [8.293, 6.53, 20.921], [9.515, 2.849, 16.826], [4.2, 3.063, 17.402], [5.154, 8.163, 16.223], [3.092, 4.781, 22.88], [8.052, 6.562, 18.786], [0.322, 6.524, 21.118], [5.096, 6.686, 12.966], [4.232, 8.253, 19.369], [1.946, 8.621, 18.192], [8.25, 9.953, 18.752], [9.53, 8.204, 19.267], [0.324, 3.028, 21.117], [3.042, 10.027, 20.92], [0.91, 0.695, 15.571], [9.708, 4.775, 21.404], [1.194, 6.253, 18.133], [7.421, 1.048, 15.214], [0.194, 1.283, 17.559], [4.547, 9.948, 17.169], [8.343, 1.281, 22.879], [1.794, 10.026, 22.505], [0.149, 8.082, 17.413], [1.96, 0.973, 18.451], [6.195, 6.353, 15.641], [9.708, 1.278, 21.404], [5.9, 1.277, 22.933], [7.044, 6.528, 22.506], [10.466, 4.801, 17.413], [3.093, 8.278, 22.878], [2.98, 6.701, 18.85], [3.092, 1.279, 22.873], [7.114, 8.33, 18.132], [8.34, 4.779, 22.876], [4.458, 4.779, 21.404], [9.474, 5.005, 19.179], [8.343, 8.278, 22.88], [8.292, 10.029, 20.922], [3.997, 5.037, 12.384], [5.572, 3.028, 21.119], [3.043, 6.528, 20.921], [5.901, 8.28, 22.93], [6.579, 5.382, 18.387], [0.32, 10.026, 21.118], [9.648, 1.068, 19.243], [4.46, 1.278, 21.402], [7.046, 10.028, 22.509], [5.572, 6.53, 21.116], [4.567, 4.334, 15.14], [2.673, 5.234, 9.614], [8.008, 2.675, 15.828], [6.161, 4.397, 12.849], [9.221, 6.55, 17.064], [7.91, 2.328, 12.657], [0.898, 9.44, 14.304], [4.673, 1.638, 15.278], [10.307, 2.295, 13.88], [5.829, 0.731, 13.03], [6.47, 5.903, 13.858], [1.921, 6.732, 14.786], [3.84, 8.137, 13.367], [0.528, 8.017, 15.443], [6.063, 2.452, 12.436], [9.522, 6.578, 15.101], [9.736, 9.927, 17.286], [2.307, 2.786, 14.809]]}, "structure_after_r2SCAN": {"cell_angstrom": [10.5, 10.5, 28.0], "elements": "Si O Si O Si O Si Si O O O Si O Si O O O Si O O O O Si O Si O O O O Si O O O O O O Si Si Si Si Si O O O O O Si O O O O O O O O O Si O O O Si Si O O O Si O Si O O Si Si O O Hf Hf O O Hf O Hf O O O O Hf Hf O Hf O Hf O O Hf O O O O O Hf O Hf O O O O Hf O O O O Hf O O Hf O O Hf Hf O O Hf O Hf Hf O Hf O O O Hf O O O Hf O O O O O O Hf Hf O O Li Ti O O O Li O O O Ti Ti Li O Ti Li O O", "tags": "010100001111110111111101100110010010111010000111100000100001010011010010121221122121122112221112211121211111221211112211122212121221221222121222111111111111111111", "positions_angstrom": [[3.743, 9.258, 7.164], [4.174, 2.882, 12.867], [0.996, 9.025, 6.322], [6.009, 2.383, 10.624], [5.669, 6.847, 7.33], [3.729, 0.395, 7.377], [1.188, 6.043, 6.003], [9.689, 3.949, 5.771], [8.748, 8.302, 11.204], [1.926, 7.905, 12.942], [9.807, 3.993, 12.039], [8.692, 1.326, 9.213], [1.223, 7.886, 10.24], [10.258, 3.305, 10.659], [6.398, 7.084, 8.755], [8.254, 6.655, 13.39], [8.49, 3.933, 14.497], [9.146, 3.126, 13.235], [0.405, 4.469, 9.702], [8.609, 0.206, 10.351], [6.145, 9.064, 14.702], [0.775, 2.07, 10.888], [3.985, 4.706, 6.124], [8.136, 9.912, 13.062], [1.188, 0.596, 11.463], [5.349, 4.508, 5.198], [6.988, 3.467, 7.032], [8.945, 2.767, 9.896], [1.934, 0.807, 12.901], [10.188, 5.199, 8.437], [9.614, 4.097, 7.399], [10.472, 10.155, 11.985], [8.946, 6.193, 8.722], [3.477, 3.138, 6.363], [2.583, 5.996, 11.192], [4.702, 2.614, 8.444], [3.926, 2.806, 14.522], [8.86, 6.848, 11.894], [5.412, 3.51, 9.627], [4.295, 1.884, 7.06], [6.842, -0.168, 13.967], [2.595, 9.152, 6.015], [4.532, 5.652, 7.375], [8.241, 4.316, 5.066], [0.747, 9.041, 7.933], [4.272, 4.364, 10.362], [1.454, 7.056, 11.642], [7.812, 6.001, 10.969], [10.439, 6.492, 11.943], [8.18, 1.117, 6.028], [0.695, 7.567, 5.656], [9.844, 1.242, 8.037], [0.072, 10.287, 5.834], [0.232, 5.026, 5.185], [1.892, 10.36, 10.175], [2.716, 5.594, 5.599], [6.854, 4.629, 5.881], [5.634, 1.477, 6.248], [7.288, 1.22, 8.439], [2.579, 5.377, 13.596], [9.772, 1.103, 6.386], [8.92, 9.823, 11.669], [5.046, 8.304, 6.827], [3.22, 8.6, 8.557], [6.623, 4.553, 9.226], [7.43, 5.951, 9.406], [6.85, 6.189, 6.39], [1.761, 9.002, 9.244], [0.929, 5.877, 7.614], [10.278, 2.436, 5.588], [1.273, 1.571, 14.244], [7.044, 1.832, 6.942], [6.995, 0.6, 17.829], [2.972, 2.858, 20.736], [5.338, 1.218, 17.006], [1.723, 6.35, 22.322], [5.826, 4.605, 22.746], [0.833, 5.38, 15.532], [3.247, 9.796, 18.607], [0.576, 4.601, 22.749], [1.723, 2.852, 22.322], [4.315, 1.109, 19.012], [8.221, 2.852, 20.737], [6.577, 3.062, 16.586], [3.529, 7.648, 15.136], [9.635, 8.1, 21.218], [6.973, 2.853, 22.323], [4.244, 6.464, 17.163], [2.866, 2.7, 18.688], [0.578, 8.101, 22.743], [4.385, 8.104, 21.218], [5.5, 9.854, 20.933], [3.752, 4.633, 18.976], [5.175, 4.682, 16.963], [1.175, 3.117, 17.783], [0.578, 1.103, 22.745], [8.22, 6.356, 20.736], [9.465, 2.664, 16.696], [4.137, 2.889, 17.214], [5.414, 8.009, 16.312], [3.019, 4.606, 22.695], [8.057, 6.318, 18.6], [0.249, 6.349, 20.933], [5.176, 6.617, 12.892], [4.195, 8.103, 19.188], [1.909, 8.442, 18.014], [8.235, 9.81, 18.564], [9.39, 8.031, 19.059], [0.251, 2.853, 20.932], [2.969, 9.852, 20.735], [0.947, 0.56, 15.445], [9.636, 4.601, 21.219], [1.134, 6.084, 18.049], [7.406, 0.88, 15.108], [0.165, 1.12, 17.395], [4.518, 9.803, 17.004], [8.27, 1.106, 22.694], [1.722, 9.851, 22.32], [0.121, 7.902, 17.232], [1.888, 0.803, 18.348], [6.261, 6.173, 15.538], [9.636, 1.103, 21.219], [5.827, 1.103, 22.748], [6.971, 6.354, 22.321], [10.48, 4.646, 17.191], [3.02, 8.103, 22.693], [2.948, 6.539, 18.67], [3.02, 1.104, 22.688], [6.974, 8.15, 17.744], [8.267, 4.604, 22.691], [4.385, 4.604, 21.219], [9.413, 4.829, 18.978], [8.271, 8.103, 22.695], [8.22, 9.854, 20.737], [4.042, 4.989, 12.372], [5.499, 2.853, 20.934], [2.97, 6.353, 20.736], [5.828, 8.106, 22.745], [6.534, 5.192, 18.272], [0.247, 9.852, 20.933], [9.563, 0.877, 19.052], [4.388, 1.103, 21.217], [6.974, 9.853, 22.324], [5.499, 6.355, 20.931], [4.524, 4.232, 15.003], [2.762, 5.188, 9.588], [7.971, 2.535, 15.692], [6.212, 4.288, 12.842], [9.2, 6.375, 16.865], [7.945, 2.235, 12.652], [0.97, 9.334, 14.17], [4.686, 1.512, 15.103], [10.339, 2.192, 13.79], [5.874, 0.585, 12.895], [6.564, 5.838, 13.765], [2.03, 6.711, 14.677], [4.05, 8.172, 13.406], [0.55, 7.91, 15.294], [6.083, 2.347, 12.397], [9.632, 6.423, 14.912], [9.706, 9.755, 17.108], [2.314, 2.695, 14.714]]}, "run_times": ["melt and quench of 2 cells with the learned potential PET-MAD, 64 runs (162 atoms): 2,114 to 5,623 s each on 4 vCPUs (AMD EPYC, Intel Xeon).", "r²SCAN relaxation, 128 runs (162 atoms): 72 to 1,006 s each on 16 vCPUs (AMD EPYC, Intel Xeon).", "HSE06 single point, 4 runs (162 atoms): 407 to 1,090 s each on 16 vCPUs (AMD EPYC, Intel Xeon)."]}